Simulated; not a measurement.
{"property": "adsorption energy", "adsorbate": "AlHMe2", "adsorbate_name": "hydridodimethylaluminium", "adsorbate_formula": "C2H7Al", "surface": "bare cubic TaN(100), distorted", "series": ["Adsorption of compounds of Al on bare cubic TaN(100), distorted, changing the ligands"], "definition": "The energy of the slab with one adsorbate, less those of the relaxed clean slab and the free adsorbate, so that a negative one means binding. It has no zero-point, thermal or spin–orbit term.", "method": "Plane-wave PAW DFT, with a dipole correction and Gaussian smearing of 0.2 eV, extrapolated to none. r²SCAN+rVV10 relaxed the slabs at a cutoff of 570 eV with a Γ-centred 3×3 mesh. rev-vdW-DF2 and vdW-DF2 each relaxed the lowest structure and its references again, with no search of its own (so a looser form may be lower in it) and with the slab scaled to its own lattice, at 510 eV (570 for vdW-DF2). The free adsorbate is in a box, at Γ with 0.01 eV of smearing, relaxed from a conformer that the learned potential OrbMol chose. The DFT code's cutoffs are the middle of a smooth edge, and its single points have its search for lower electronic states. The slab's runs have no spin.", "slab": "The slab was cut from the bulk crystal, with 3 atomic layers. The lowest is held at the bulk's places. The best arrangements from annealing with the learned potential PET-MAD-S were at most 0.01 eV lower in DFT. Its cell has 48 Ta and 48 N, and one adsorbate on one side, which is 0.65 per nm².", "search": "The learned potential PET-MAD with D3 and another learned potential proposed poses from 240 starts and 48 further moves. DFT took a few steps in 10 trials, and went on to relax 4. The search was for the whole molecule, and didn't look for its reactions, whose products may lie much lower. Starts were put in contact, so a barrier may lie between the gas and a structure here.", "known_errors": "Against 5 measured energies of small molecules on RuO₂, IrO₂ and TiN, r²SCAN+rVV10 failed our check. It missed them by 0.47 eV on average (41% of their mean), mostly binding too strongly. The other methods' errors in the energies were 31% in rev-vdW-DF2, 17% in vdW-DF2 and 36% in RPBE. None of those adsorbates had Al. Against the RPA on its own structures, on Cu, Ru, Mo and TiN, r²SCAN+rVV10 bound molecules more strongly by 0.42 eV on average (44%, in 38 cases), and atoms and radicals by 0.45 eV (12%, in 17). rev-vdW-DF2 did so by 21% and 13%. In 70 random cases, two searches that were at least as thorough as this one differed by over 0.05 eV in five (by up to 1.2 eV, or about 50%), and in a sixth only one of them found a minimum with the molecule whole. So a lower structure is missed in a few per cent or more. In 25 cases, 1.3 to 2 times the area moved the energy by 0.02 eV on average (1%), and 0.19 at most. On ten metallic faces two more held layers moved CO's and O's energies by 0.06 eV on average (2%), and by 0.13 at most. ", "notes": ["Real cubic TaN has vacancies. This perfect, thin slab distorts, which lifts one top N in four and lowers the energy by about 0.17 eV for each top Ta. That pattern is this cell's, not a measured one, and an adsorbate can change it.", "The energies count from a single molecule, but its vapour can be largely dimers or larger clusters, from which it would bind less strongly.", "The energies here count from a higher, metastable form."], "adsorption_energy_eV": {"r²SCAN+rVV10": -2.92, "rev-vdW-DF2": -2.5, "vdW-DF2": -2.12}, "agreement": "The 3 functionals agree on the sign. They span 0.80 eV, or 27% of r²SCAN+rVV10's value.", "log10_of_the_desorption_rate_per_s": {"about": "Only an estimate, which takes the binding energy for the barrier. Its prefactor of 1e16 per second is assumed, and could be off by two or three powers of ten. Each 0.1 eV of error in the energy is about another, and r²SCAN+rVV10 mostly binds too strongly, so the true rate is probably higher, and may lie outside the range. A reaction may come first.", "150 °C": {"r²SCAN+rVV10": -19, "range_over_the_functionals": [-19, -9]}, "300 °C": {"r²SCAN+rVV10": -10, "range_over_the_functionals": [-10, -3]}}, "in_r²SCAN+rVV10": {"geometry": {"about": "A bond here is a distance within 0.4 Å of the sum of two covalent radii, or 0.3 Å with H.", "binding": "2 of its H are each bonded to 1 Ta of the surface; its Al is bonded to 1 N of the surface; 1 of its C is bonded to 1 Ta of the surface.", "bonds_to_the_surface": {"adsorbate H (which had bonds to 1 Al) to surface Ta (which had 5 N among its neighbours)": {"ang": [1.94], "bond_index_ICOBI": [0.36]}, "adsorbate Al (which had bonds to 2 C and 1 H) to surface N (which had bonds to 5 Ta)": {"ang": [1.86], "bond_index_ICOBI": [0.66]}, "adsorbate C (which had bonds to 1 Al and 3 H) to surface Ta (which had 5 N among its neighbours)": {"ang": [2.6], "bond_index_ICOBI": [0.23]}, "adsorbate H (which had bonds to 1 C) to surface Ta (which had 5 N among its neighbours)": {"ang": [2.29], "bond_index_ICOBI": [0.04]}}, "height_of_its_lowest_Al_over_the_outermost_N_ang": 1.81, "its_most_changed_bonds_free_and_adsorbed_ang": {"Al–H": [[1.591, 1.729]], "Al–C": [[1.948, 2.015], [1.948, 1.946]]}, "angles_free_and_adsorbed_deg": {"at its bonded Al": [[118.6, 119.0, 122.4], [108.2, 110.8, 113.6]]}, "largest_move_in_the_slab_but_for_H_ang": {"N": 0.32}, "shortest_distance_to_its_periodic_images_ang": 8.67}, "parts_of_the_energy_eV": {"straining_the_slab": 0.44, "straining_the_adsorbate": 0.89, "joining_the_two_in_those_shapes": -4.25}, "rVV10's_term_within_the_whole_eV": -0.36, "bader_charges_e": {"net_on_the_adsorbate's_atoms": 0.18, "at_its_closest_bonds_before_and_after": {"adsorbate H (which had bonds to 1 Al)": [-0.77, -0.7], "adsorbate Al (which had bonds to 2 C and 1 H)": [2.32, 2.41], "surface N (which had bonds to 5 Ta)": [-1.67, -1.9], "adsorbate C (which had bonds to 1 Al and 3 H)": [-0.76, -0.8]}}, "dipole_of_the_free_adsorbate_debye": 0.69, "work_function_clean_and_covered_eV": [3.35, 3.31], "d_band_centre_of_the_clean_site_from_the_fermi_level_eV": {"Ta": 0.54}, "other_relaxed_structures": [{"binding": "2 of its H are each bonded to 1 Ta of the surface; its Al is bonded to 1 N of the surface; 1 of its C is bonded to 1 Ta of the surface.", "closest_bonds": ["adsorbate H (which had bonds to 1 Al) to surface Ta (which had 5 N among its neighbours), 1.91 Å", "adsorbate Al (which had bonds to 2 C and 1 H) to surface N (which had bonds to 5 Ta), 1.90 Å"], "energy_from_the_same_zero_eV": -2.89}, {"binding": "1 of its H is bonded to 1 Ta of the surface; its Al is bonded to 1 N of the surface; 1 of its C is bonded to 1 Ta of the surface.", "closest_bonds": ["adsorbate H (which had bonds to 1 Al) to surface Ta (which had 5 N among its neighbours), 1.91 Å", "adsorbate Al (which had bonds to 2 C and 1 H) to surface N (which had bonds to 5 Ta), 1.89 Å"], "energy_from_the_same_zero_eV": -2.83}], "structure": {"about": "In Å, from the slab's nearest atom, with z along the outward normal.", "cell_ang": [[12.409, 0.0, 0.0], [0.0, 12.409, 0.0], [0.0, 0.0, 26.0]], "adsorbate": ["Al -0.89 -0.11 1.63", "H -1.86 -1.43 1.08", "C -0.06 -0.63 3.32", "H -0.80 -0.75 4.11", "H 0.66 0.12 3.66", "H 0.47 -1.58 3.23", "C -1.98 1.58 1.74", "H -1.35 2.18 2.42", "H -2.46 2.33 1.10", "H -2.82 1.19 2.33"], "nearest_atoms_of_the_slab": ["N 0.00 0.00 0.00", "Ta -1.63 -1.46 -0.84", "N -3.27 3.12 -0.84", "Ta -1.61 1.46 -0.83", "N -3.36 0.02 -0.82", "N -3.26 -3.09 -0.82", "N -0.13 -3.10 -0.62", "N -0.14 3.12 -0.61", "Ta -1.61 4.76 -0.93", "Ta -4.97 1.63 -0.94", "Ta 1.27 -1.43 -0.93", "Ta 1.26 1.46 -0.92", "Ta -4.96 -1.62 -0.94", "Ta -1.61 -4.73 -0.93"]}}, "as_the_other_functionals_relaxed_it": {"rev-vdW-DF2": {"lattice_longer_by_percent": 0.4, "bond_from_its_H_to_Ta_ang": 1.94}, "vdW-DF2": {"lattice_longer_by_percent": 2.9, "binding": "1 of its H is bonded to 1 Ta of the surface; its Al is bonded to 1 N of the surface.", "bond_from_its_H_to_Ta_ang": 1.94, "note": "Relaxed again without the adsorbate, its slab ended 0.04 eV below its first form in this functional, and its energies count from that lower one."}}, "orbital_levels_from_the_vacuum_eV": {"about": "An empty level within 1.2 eV of the vacuum is left out.", "r²SCAN+rVV10": {"free_adsorbate": {"highest_filled": -6.74, "lowest_empty": -1.21}}}, "runs_below": "They are those on the slab with its adsorbate, and any that ran out of memory. The references' had like inputs, and are left out with their warnings. The first steps were stopped after six on purpose, which the DFT code can call a failure.", "run_times": ["run in the DFT code that needed more memory, 15 runs: 126 to 405 s each on 8 vCPUs (AMD EPYC, Intel Xeon).", "relaxations with a learned potential, and not DFT (106 atoms): 40 s on one shared H100.", "search for poses with the learned potential PET-MAD-S 1.6.0 and D3 (106 atoms): 1,462 s on 16 vCPUs (AMD EPYC).", "r²SCAN+rVV10 first steps from several poses in the DFT code, 3 runs (106 atoms): 1,677 to 3,084 s each on 16 vCPUs (Intel Xeon).", "r²SCAN+rVV10 relaxation, 4 runs (106 atoms): 1,129 to 2,426 s each on 16 vCPUs (AMD EPYC, Intel Xeon).", "r²SCAN+rVV10 single point, 4 runs (106 atoms): 1,039 to 2,310 s each on 16 vCPUs (Intel Xeon).", "rev-vdW-DF2 relaxation (106 atoms): 541 s on 16 vCPUs (Intel Xeon).", "rev-vdW-DF2 single point (106 atoms): 640 s on 16 vCPUs (Intel Xeon).", "vdW-DF2 relaxation (106 atoms): 827 s on 16 vCPUs (AMD EPYC).", "vdW-DF2 single point (106 atoms): 173 s on 16 vCPUs (AMD EPYC)."]}